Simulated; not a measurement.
{"property": "binding energies and charge levels of a defect pair", "host": "4H-SiC", "formula": "SiC", "space_group": "P6_3mc", "defect": "Sc on a site of Si next to an interstitial F", "symbol": "Sc_Si–F_i", "method": "The defects' values and the gaps are calculated by DFT, and not measured. The main ones are the hybrid HSE06's, with r²SCAN's beside them where those were obtained. The program is the DFT code, a plane-wave PAW code, at 420 eV, with one mean-value k-point in each supercell. In every functional the cell is held at r²SCAN's lattice, and the host's sites and the distances between them are r²SCAN's. At each charge r²SCAN relaxed many starts in the small cell (sites, bonds made or broken, spins and random moves), and the best of those in the main cell. HSE06 then relaxed the best few at the charges that might be stable, with further starts where a carrier might settle on one atom. In the main cell the lowest states' energies add r²SCAN's change from that k-point to a 2×2×2 mesh. Charged cells have Kumagai and Oba's correction (Phys. Rev. B 89, 195205), by our own code, with the static permittivity. Band edges are the perfect crystal's in the same functional, a hybrid's from a coarse mesh plus r²SCAN's change to a fine one, and they aren't shifted to the measured gap. As a check of the size, r²SCAN's lowest structures were relaxed again in the large cell. There is no spin–orbit coupling, dispersion term or vibrational energy. Each run's spin is collinear and fixed. Open shells with no net spin were tried only on dangling bonds in a covalent crystal, or where some moments had turned over by themselves. Holes on separate anions were mostly tried only with parallel spins, so their net spin is undecided.", "known_error": "Against 60 measured levels of pairs, most of them in Si and none a deep one in an oxide, this method's HSE06 missed by 0.09 eV on average and by at most 0.42, so close levels or spins may be in the wrong order, and 14 of the 60 came out metastable or at or beyond a band's edge. Against 18 measured binding energies HSE06 missed by 0.21 eV on average and by at most 0.74, nearly always binding too strongly. Other functionals' values weren't checked against measurements. Levels in wide-gap oxides and nitrides are probably less sure, since they move with the share of exact exchange. The large cell moved about 95% of r²SCAN's levels and bindings by 0.09 eV or less, though it tends to move a layered host's further. Searching 61 defects again, with three times the random moves, found a lower state in HSE06 for 5 of them, by 0.2 to 0.5 eV, and at 7 of 183 stable charges.", "definitions": "The two parts are nearest neighbours of their kinds of site, and an interstitial lies beside its partner or on an atom beside it. A binding energy is the separate parts' energy less the pair's, so it's positive where they attract. At a fixed charge the parts share it in the cheapest way that their counted states allow, which may leave a hole (h⁺) or an electron (e⁻) to the crystal. At a given Fermi level each has its own stable charge, and electrons come and go at that level. A neutral defect is the lowest of its neutral state and its charged ones with their carriers given to the crystal, at the band's edge or self-trapped. Each charge has the lowest sites, shape and spin that were found for it, so a level may join states on unlike sites. Levels are thermodynamic. Stable charges, structures and unlabelled values are HSE06's. A level at or just beyond an edge is of a localised state, and may lie inside the real gap, above all where HSE06's is too narrow. Another functional's values are for the same charges, from its own valence band, and may lie outside its own gap. They're left out where no such state was obtained in it, or its lowest isn't counted. A state isn't counted if a carrier has over 30% of its weight spread on the far half of the atoms, so shallow, hydrogen-like levels are missing, and such a donor or acceptor shows as charged across the gap. Nor is one in which the host breaks down at an extreme charge, by joining its anions with more holes than the parts bring or by further atoms leaving their sites, though most that have a milder charge's shape do count, as do most pairs with v_O at +2. Such states weren't searched in full. A state's energy is its cell's less the perfect cell's, with its electrons exchanged at the valence band's top and no reservoir for its atoms. Its nearest atoms are in Å from its middle. An atom's moment is the spin in its share of the cell, which can be a neighbour's dangling bond's. A small v is a vacancy.", "notes_with_values_in_HSE06_unless_they_name_another_method": ["Some of these results are doubtful; see the notes after them."], "band_gap_eV": {"HSE06": 3.14, "r2SCAN": 2.6}, "binding_energies": {"at_fixed_charge": [{"reaction": "Sc_Si(0) + F_i(+1) → Sc_Si–F_i(+1)", "binding_eV": {"HSE06": 1.43, "r2SCAN": 1.38, "r2SCAN_in_the_large_cell": 1.42}}, {"reaction": "Sc_Si(-1) + F_i(+1) → Sc_Si–F_i(0)", "binding_eV": {"HSE06": 1.48, "r2SCAN": 1.44, "r2SCAN_in_the_large_cell": 1.46}}, {"reaction": "Sc_Si(-1) + F_i(-1) → Sc_Si–F_i(-2)", "binding_eV": {"HSE06": 0.16, "r2SCAN": 0.18, "r2SCAN_in_the_large_cell": 0.19}}], "by_fermi_level_in_HSE06": [{"fermi_level": "the valence band's top", "reaction": "Sc_Si(0) + F_i(+1) → Sc_Si–F_i(+1)", "binding_eV": {"HSE06": 1.43}}, {"fermi_level": "mid-gap", "reaction": "Sc_Si(-1) + F_i(-1) → Sc_Si–F_i(0) + 2 e⁻", "binding_eV": {"HSE06": 0.22}}, {"fermi_level": "the conduction band's bottom", "reaction": "Sc_Si(-1) + F_i(-1) → Sc_Si–F_i(-2)", "binding_eV": {"HSE06": 0.16}}], "between_neutral_defects_in_HSE06": {"binding_eV": {"HSE06": 2.89}, "with_their_carriers_in_the_crystal": ["F_i(-1)"]}}, "stable_charges_in_HSE06": [1, 0, -2], "charge_transition_levels": [{"transition": "(+1/0)", "above_valence_band_eV": {"HSE06": 0.43, "r2SCAN": 0.17, "r2SCAN_in_the_large_cell": 0.16}, "below_conduction_band_in_HSE06_eV": 2.71}, {"transition": "(0/-2)", "above_valence_band_eV": {"HSE06": 1.6, "r2SCAN": 1.13, "r2SCAN_in_the_large_cell": 1.14}, "below_conduction_band_in_HSE06_eV": 1.54}], "levels_of_metastable_charges_between": [{"transition": "(0/-1)", "above_valence_band_eV": {"HSE06": 1.95, "r2SCAN": 1.3}, "below_conduction_band_in_HSE06_eV": 1.19}, {"transition": "(-1/-2)", "above_valence_band_eV": {"HSE06": 1.24, "r2SCAN": 0.96}, "below_conduction_band_in_HSE06_eV": 1.9}], "parts_alone": {"Sc_Si": {"stable_charges_in_HSE06": [0, -1], "charge_transition_levels": [{"transition": "(0/-1)", "above_valence_band_eV": {"HSE06": 0.47, "r2SCAN": 0.23, "r2SCAN_in_the_large_cell": 0.2}, "below_conduction_band_in_HSE06_eV": 2.67}], "levels_at_or_just_beyond_an_edge_in_HSE06": [{"transition": "(+1/0)", "above_valence_band_eV": {"HSE06": -0.04, "r2SCAN": -0.22}, "below_conduction_band_in_HSE06_eV": 3.18}]}, "F_i": {"stable_charges_in_HSE06": [1, -1], "charge_transition_levels": [{"transition": "(+1/-1)", "above_valence_band_eV": {"HSE06": 0.94, "r2SCAN": 0.5, "r2SCAN_in_the_large_cell": 0.51}, "below_conduction_band_in_HSE06_eV": 2.2}]}}, "states": [{"method": "HSE06, with r²SCAN's change to the finer mesh in its energy", "charge": 3, "stable_for_fermi_levels_eV": null, "net_spin_μB": 1, "structure": "One Sc lies between the sites, with 1 F at 1.96 Å, 6 C at 2.12 to 2.64 Å and 4 Si at 2.47 to 2.71 Å. One F lies 0.72 Å from a 4-fold site of Si, with 1 C at 1.47 Å and 1 Sc at 1.96 Å. Those two atoms are 1.96 Å apart. Its largest moments, in μB, are 0.60 on C, 0.59 on C and -0.58 on C. With opposed moments it may be a broken-symmetry stand-in, in which case the true spin state and the gaps to other spins may differ.", "energy_eV": {"HSE06": -2301.805}, "of_which_Kumagai_Oba_correction_eV": 1.761}, {"method": "HSE06, with r²SCAN's change to the finer mesh in its energy", "charge": 2, "stable_for_fermi_levels_eV": null, "net_spin_μB": 0, "structure": "One Sc lies between the sites, with 1 F at 1.94 Å, 6 C at 2.08 to 2.69 Å and 2 Si at 2.49 to 2.50 Å. One F lies 0.82 Å from a 4-fold site of Si, with 1 C at 1.46 Å and 1 Sc at 1.94 Å. Those two atoms are 1.94 Å apart. Its largest moments, in μB, are 0.62 on C and -0.60 on C. With opposed moments it may be a broken-symmetry stand-in, in which case the true spin state and the gaps to other spins may differ.", "energy_eV": {"HSE06": -2302.355}, "of_which_Kumagai_Oba_correction_eV": 0.859}, {"method": "HSE06, with r²SCAN's change to the finer mesh in its energy", "charge": 1, "stable_for_fermi_levels_eV": [0.0, 0.43], "net_spin_μB": 1, "structure": "One F lies between the sites, with 1 C at 1.44 Å and 1 Sc at 1.88 Å. One Sc lies 0.89 Å from a 4-fold site of Si, with 1 F at 1.88 Å, 4 C at 2.06 to 2.21 Å and 3 Si at 2.60 to 2.61 Å. Those two atoms are 1.88 Å apart. Its largest moments, in μB, are 0.58 on C.", "energy_eV": {"HSE06": -2302.483}, "of_which_Kumagai_Oba_correction_eV": 0.28, "nearest_atoms": ["F 0.01 -0.21 0.92", "Sc -0.01 0.21 -0.92", "C 0.00 0.21 2.29", "C -1.76 1.28 -0.77", "C 1.76 1.28 -0.77", "C -0.01 -1.96 -0.84", "C -0.01 0.23 -3.12", "Si 1.61 -0.68 2.65", "Si -1.62 -0.68 2.64", "Si 1.68 1.22 -2.62", "Si -1.69 1.21 -2.62", "Si -0.01 -1.69 -2.70"], "next_state_found": {"method": "HSE06, with r²SCAN's change to the finer mesh in its energy", "higher_by_eV": {"HSE06": 0.11}, "net_spin_μB": 1, "structure": "One Sc lies between the sites, with 1 F at 1.93 Å, 6 C at 2.08 to 2.73 Å and 2 Si at 2.51 Å. One F lies 0.88 Å from a 4-fold site of Si, with 1 C at 1.45 Å and 1 Sc at 1.93 Å. Those two atoms are 1.93 Å apart. Its largest moments, in μB, are 0.64 on C."}}, {"method": "HSE06, with r²SCAN's change to the finer mesh in its energy", "charge": 0, "stable_for_fermi_levels_eV": [0.43, 1.6], "net_spin_μB": 0, "structure": "One F lies 0.95 Å from a 4-fold site of C, with 1 C at 1.41 Å and 1 Sc at 1.87 Å. One Sc lies 0.91 Å from a 4-fold site of Si, with 1 F at 1.87 Å, 4 C at 2.08 to 2.20 Å and 3 Si at 2.58 to 2.59 Å. Those two atoms are 1.87 Å apart.", "energy_eV": {"HSE06": -2302.058}, "of_which_Kumagai_Oba_correction_eV": 0, "nearest_atoms": ["F 0.08 0.01 0.93", "Sc -0.08 -0.01 -0.93", "C -0.08 -0.01 2.33", "C -1.88 1.02 -0.79", "C -0.09 -2.09 -0.80", "C 1.74 1.04 -0.82", "C -0.08 -0.01 -3.13", "Si 1.53 -0.94 2.65", "Si -0.08 1.84 2.63", "Si -1.77 0.96 -2.63", "Si -0.08 -1.96 -2.63", "Si 1.61 0.97 -2.63", "Si -1.68 -0.94 2.60"], "next_state_found": {"method": "HSE06", "higher_by_eV": {"HSE06": 0.31}, "net_spin_μB": 0, "structure": "One F lies 0.87 Å from a 4-fold site of Si, with 1 C at 1.42 Å and 1 Sc at 1.93 Å. One Sc lies between the sites, with 1 F at 1.93 Å, 6 C at 2.07 to 2.74 Å and 2 Si at 2.52 Å. Those two atoms are 1.93 Å apart."}}, {"method": "HSE06, with r²SCAN's change to the finer mesh in its energy", "charge": -1, "stable_for_fermi_levels_eV": null, "net_spin_μB": 1, "structure": "One Sc lies on a 4-fold site of Si, with 1 F at 2.11 Å and 4 C at 2.12 to 2.24 Å. One F lies between the sites, with 3 Si at 1.88 to 2.14 Å, 1 Sc at 2.11 Å and 5 C at 2.21 to 2.43 Å. Those two atoms are 2.11 Å apart. Its largest moments, in μB, are 0.59 on C and 0.10 on Sc.", "energy_eV": {"HSE06": -2300.107}, "of_which_Kumagai_Oba_correction_eV": 0.035}, {"method": "HSE06, with r²SCAN's change to the finer mesh in its energy", "charge": -2, "stable_for_fermi_levels_eV": [1.6, 3.14], "net_spin_μB": 0, "structure": "One Sc lies on a 4-fold site of Si, with 4 C at 2.13 to 2.18 Å and 1 F at 2.20 Å. One F lies between the sites, with 3 Si at 1.90 to 2.06 Å, 1 Sc at 2.20 Å and 6 C at 2.24 to 2.42 Å. Those two atoms are 2.20 Å apart.", "energy_eV": {"HSE06": -2298.865}, "of_which_Kumagai_Oba_correction_eV": 0.399, "nearest_atoms": ["Sc 0.67 -0.39 0.78", "F -0.67 0.39 -0.78", "Si -0.83 -1.33 -1.57", "Si 0.74 1.39 -1.57", "Si -2.32 1.34 -1.57", "C 2.45 -1.41 0.23", "C 0.83 1.68 0.27", "C -1.04 -1.56 0.27", "C 0.74 -0.43 2.96", "C 0.83 -0.48 -2.24", "C -2.38 1.37 0.35", "C -0.80 2.29 -2.27", "C -2.39 -0.45 -2.27", "Si -0.78 2.29 0.93", "Si -2.38 -0.47 0.93"], "next_state_found": {"method": "HSE06, with r²SCAN's change to the finer mesh in its energy", "higher_by_eV": {"HSE06": 0.03}, "net_spin_μB": 0, "structure": "One F lies between the sites, with 3 Si at 1.89 to 1.93 Å, 1 Sc at 1.96 Å and 6 C at 2.28 to 2.40 Å. One Sc lies on a 4-fold site of Si, with 1 F at 1.96 Å and 4 C at 2.11 to 2.24 Å. Those two atoms are 1.96 Å apart."}}], "search": {"charges_tried": [-4, -3, -2, -1, 0, 1, 2, 3, 4], "r2SCAN_relaxations_in_the_small_cell": 646, "r2SCAN_relaxations_in_the_main_cell": 56, "HSE06_relaxations": 29}, "host_crystal": {"lattice": "relaxed in r²SCAN", "primitive_cell_Å": ["3.0775 0.0000 0.0000", "-1.5388 2.6652 0.0000", "0.0000 0.0000 10.0765"], "atoms_Å": ["Si 0.0000 0.0000 10.0762", "Si 0.0000 0.0000 5.0380", "Si 0.0000 1.7768 2.5194", "Si 1.5388 0.8884 7.5577", "C 0.0000 0.0000 1.8885", "C 0.0000 0.0000 6.9268", "C 0.0000 1.7768 4.4143", "C 1.5388 0.8884 9.4526"], "static_permittivity_in_r2SCAN_xx_yy_zz": [9.7, 9.7, 10.4], "supercells": {"small": {"atoms": 96, "nearest_image_Å": 10.7}, "main": {"atoms": 160, "nearest_image_Å": 12.3, "matrix": [[0, 4, 0], [2, -1, -1], [-5, -2, 0]], "k_point": [0.188, 0.145, 0.25]}, "large": {"atoms": 320, "nearest_image_Å": 15.9}}}, "notes_on_the_results": {"notes_with_values_in_HSE06_unless_they_name_another_method": ["Sc_Si(+1) has another spin within 0.1 eV, so its spin is undecided."]}, "run_times": ["search of many r²SCAN relaxations, four at a time, in the small cell, 13 runs (96 to 97 atoms): 622 to 1,762 s each on 16 vCPUs (AMD EPYC, Intel Xeon).", "r²SCAN relaxation, in the main cell, 57 runs: 28 to 126 s each on 8 vCPUs (AMD EPYC, Intel Xeon).", "HSE06 band edges, in the primitive cell (8 atoms): 8 s on 32 vCPUs (AMD EPYC).", "r²SCAN band edges, in the primitive cell, 2 runs (8 atoms): 6 to 10 s each on 32 vCPUs (AMD EPYC).", "HSE06 relaxation, in the main cell, 30 runs: 5 to 17 s each on one H100.", "r²SCAN single point, in the main cell on 2×2×2 k-points, 38 runs: 26 to 203 s each on 16 vCPUs (AMD EPYC, Intel Xeon).", "r²SCAN single point, in the main cell, 16 runs: 22 to 84 s each on 8 vCPUs (AMD EPYC, Intel Xeon).", "r²SCAN relaxation, in the large cell: 31 s on 32 vCPUs (AMD EPYC).", "r²SCAN relaxation, in the large cell, 4 runs: 5 to 7 s each on one H100."]}